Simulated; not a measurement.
{"formula": "RbBaInP2", "space_group": "C2/m", "property": "spin–orbit splittings at the band edges", "method": {"name": "r²SCAN with spin–orbit coupling", "program": "dft", "known_error": "In our tests on 11 semiconductors with no atom heavier than tellurium, r²SCAN's split-off energies were typically 5% under the measured ones (in Carrier and Wei, arXiv:cond-mat/0403409), while its gaps are usually too narrow, and its spin splittings have had only one test against measurement (Sakano et al., arXiv:1205.3005)."}, "notes": ["The bands, and so the gap, were made self-consistent with spin–orbit coupling, with no atom moved.", "The crystal has an inversion, which with time reversal keeps every level twofold, so no band's spins are split.", "Coordinates of k are in the reciprocal axes of the conventional cell."], "caution": "The crystal's structure or ground state is in some doubt; see the notes after the results.", "values": {"r²SCAN_gap_without_the_coupling_eV": 0.7, "r²SCAN_gap_with_the_coupling_eV": 0.7, "valence_top_at": "near k = (0.11, 0, −0.47)", "conduction_bottom_at": "Γ", "valence_spin_splitting_meV": 0, "valence_spin_splitting_coefficient_α_eV_Å": 0, "conduction_spin_splitting_meV": 0, "conduction_spin_splitting_coefficient_α_eV_Å": 0}, "structure": {"cell": {"a": 16.879, "b": 4.427, "c": 9.802, "beta": 117.01}, "sites": [["Rb", "4i", 0.0946, 0, 0.4325], ["Ba", "4i", 0.2361, 0, 0.1746], ["In", "4i", 0.4423, 0, 0.1008], ["P", "4i", 0.1196, 0, 0.8181], ["P", "4i", 0.3883, 0, 0.8024]], "relaxed_in": "r²SCAN+rVV10", "starting_structure": "a calculated one from the Alexandria database"}, "ground_state": {"method": "r²SCAN+rVV10", "program": "dft", "energy_above_hull_meV_per_atom": 69, "magnetic_order": "none"}, "notes_on_the_results": {"notes": ["Without the coupling, neither edge is a threefold level that lies clear of the other bands, so no split-off energy is given.", "The remaining notes are on the crystal's structure and ground state.", "At its size, the gap in r²SCAN+rVV10 is typically 20 to 40% too narrow, by our tests, and can be under half the real one."]}, "run_times": {"this_property": ["r²SCAN single point, 2 runs (10 atoms): 7 s (36 k-points) and 16 s (120 k-points) on 4 vCPUs (Intel Xeon).", "r²SCAN single point with band energies (10 atoms, 80 k-points, bands at 113 k-points): 10 s on 16 vCPUs (Intel Xeon).", "r²SCAN single point with band energies (10 atoms, 80 k-points, bands at 16 k-points): 14 s on 4 vCPUs (Intel Xeon).", "r²SCAN+SOC single point with band energies (10 atoms, 48 k-points, with a search for the band edges over many further k-points): 11 s on 16 vCPUs (Intel Xeon).", "Together these used 8.1 vCPU-minutes."]}}